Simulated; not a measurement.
{"formula": "Mn2PtAu6", "space_group": "C2/m", "property": "electric field gradients and quadrupole couplings", "method": {"name": "r²SCAN", "program": "dft", "known_error": "These runs use the DFT code's usual PAW data, as the ground state did."}, "notes": ["The gradients are for atoms at rest. Vzz is the tensor's principal value of largest size. A coupling is the size of eQVzz/h, for the isotope's tabulated quadrupole moment Q (Stone, IAEA, INDC(NDS)-0833, 2021). A site's number counts its element's sites in the structure's order.", "Spin–orbit coupling is left out, which can move the gradients at and beside Pt and Au. In our tests it moved some heavy elements' by next to nothing, and Bi's in Bi₂Se₃ by over half.", "We haven't compared a gradient at Pt with measurement, so the known error doesn't cover it.", "The gradients are those of the magnetic state, whose order, uneven filling of the orbitals or slight distortion can give a site a gradient or an asymmetry that the structure's symmetry forbids. Where it makes a site's atoms differ, the largest is given. An NQR line leaves out the hyperfine field of that order, which would split it.", "The remaining notes are on the crystal's structure and ground state.", "r²SCAN can give a metal moments that are too large, or that the real one lacks, and can choose the wrong order."], "caution": "Some of these results are doubtful; see the notes after them.", "structure": {"cell": {"a": 12.454, "b": 3.899, "c": 6.527, "beta": 108.11}, "sites": [["Mn", "4i", 0.445, 0, 0.6808], ["Pt", "2a", 0, 0, 0], ["Au", "4i", 0.1039, 0, 0.6612], ["Au", "4i", 0.2179, 0, 0.3373], ["Au", "4i", 0.3349, 0, -0.0014]], "relaxed_in": "r²SCAN", "starting_structure": "a calculated one from the Alexandria database"}, "values": {"sites": {"Mn": {"Vzz_1e21_V_per_m2": -1.27, "asymmetry": 0.73, "isotope": "55Mn", "quadrupole_coupling_size_MHz": 10.1, "highest_NQR_line_MHz": 2.8}, "Pt": {"Vzz_1e21_V_per_m2": -6.48, "asymmetry": 0.71}, "Au1": {"Vzz_1e21_V_per_m2": 11.4, "asymmetry": 0.25, "Vzz_axis": "along b", "isotope": "197Au", "quadrupole_coupling_size_MHz": 150, "highest_NQR_line_MHz": 75.9}, "Au2": {"Vzz_1e21_V_per_m2": -7.1, "asymmetry": 0.28, "Vzz_axis": "at 86° to its shortest bond (to Mn)", "isotope": "197Au", "quadrupole_coupling_size_MHz": 93.9, "highest_NQR_line_MHz": 47.6}, "Au3": {"Vzz_1e21_V_per_m2": 6.2, "asymmetry": 0.62, "Vzz_axis": "at 49° to its shortest bond (to Mn)", "isotope": "197Au", "quadrupole_coupling_size_MHz": 82.1, "highest_NQR_line_MHz": 43.6}}}, "ground_state": {"method": "r²SCAN", "program": "dft", "energy_above_hull_meV_per_atom": 38, "magnetic_order": "antiferromagnetic"}, "notes_on_the_results": {"notes": ["By Löwdin's projections in the DFT code, Au1's d orbitals hold 9.74 electrons, and dxy + dx²−y² − (dxz + dyz)/2 − dz² is 0.00, with z along the axis of Vzz; Au2's d orbitals hold 9.75 electrons, and dxy + dx²−y² − (dxz + dyz)/2 − dz² is 0.00, with z along the axis of Vzz; Au3's d orbitals hold 9.73 electrons, and dxy + dx²−y² − (dxz + dyz)/2 − dz² is −0.01, with z along the axis of Vzz. These counts move charge from anions to cations, so they compare only between sites with like neighbours, and to about 0.03 electron. A positive imbalance makes Vzz more positive, but uneven p orbitals, which aren't counted, often outweigh it.", "The gradient at Pt is what is left of large parts that cancel.", "The gradient at Au1, Au2 and Au3 is less sure than the known error says. Those of linear gold(I) were 11 to 38% too small, and those of square-planar gold(III) up to 1.9 mm/s off, most of all where the measured one is near zero.", "At Mn and Pt, a coarser mesh of k-points may change the gradient by up to a quarter, or by 0.04 × 10²¹ V/m² where it is small."]}, "run_times": {"this_property": ["r²SCAN single point with electric field gradients (18 atoms, 624 k-points, spin-polarised): 3.3 min on 16 vCPUs (Intel Xeon).", "r²SCAN single point with electric field gradients on a coarser k-mesh as a check (18 atoms, 308 k-points, spin-polarised): 2.6 min on 16 vCPUs (Intel Xeon).", "r²SCAN single point (18 atoms, 308 k-points, spin-polarised): 99 s on 16 vCPUs (AMD EPYC).", "Together these used 2.0 vCPU-hours."]}}